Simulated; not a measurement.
{"formula": "Ca3Ni4Ga4", "space_group": "I-43m", "property": "surface energy and work function", "of": {"face": "(2 1 1)", "terminations": ["Ca (out of CaNiGa), with Ga at 0.66 Å beneath it as cut", "NiGa (out of CaNiGa), with 2 Ni at 0.73 Å beneath it as cut"]}, "method": {"name": "r²SCAN on a slab", "program": "dft", "known_error": "In our r²SCAN tests, work functions were 0.2 eV too low on average and up to 0.7 (37 faces of 16 crystals), and five elements' mean surface energies within 21% of measurement; compounds' are untested."}, "notes": ["The slab has no spin, so any moment that Ni would take up at the face is left out.", "The surface stress is rough: in our test on one face of a metal, it went from 0.8 to 1.9 N/m with the mesh and the thickness.", "The cut shares one plane's atoms unevenly between the two sides, and a face that ends in a whole plane can have very different values.", "The cut breaks 18.3 Ca–Ga (3.01 to 3.47 Å), 9.1 Ni–Ga (2.32 to 2.44 Å), 7.6 Ca–Ni (3.04 Å), 6.1 Ca–Ca (3.66 Å) and 4.6 Ni–Ni (2.54 Å) bonds per nm², for the two new faces together.", "The slab's two sides differ, so its energy and stress are their means, and any pair of numbers is in the order of the terminations.", "The slab is bare and stoichiometric. A learned potential (PET-OMat) chose its cut and starting positions, from which r²SCAN relaxed it, with its middle held. A reconstruction may have been missed, and no other thickness was tried."], "values": {"mean_surface_energy_J_per_m2": 1.25, "work_function_eV": [3.05, 3.85], "mean_tensile_surface_stress_averaged_over_directions_N_per_m": 1.1, "outer_atoms_move_out_from_slab_middle_A": [{"Ca": -0.09}, {"Ni": -0.25, "Ga": 0.01}]}, "structure": {"cell": {"a": 7.327}, "sites": [["Ca", "6b", 0, 0.5, 0.5], ["Ni", "8c", 0.1227, 0.1227, 0.1227], ["Ga", "8c", 0.3054, 0.3054, 0.3054]], "relaxed_in": "r²SCAN", "starting_structure": "a calculated one from the Materials Project", "slab": {"atoms": 44, "thickness_A": 12.0, "surface_cell": {"a": 6.34, "b": 10.36, "gamma": 90.0}}}, "ground_state": {"method": "r²SCAN", "program": "dft", "energy_above_hull_meV_per_atom": 0, "magnetic_order": "none"}, "notes_on_the_results": {"notes": ["Another cut of this face gives 1.29 J/m², as the mean of its two sides."]}, "run_times": {"this_property": ["The learned potential PET-OMat, first guess at the structure, which DFT may not use (11 atoms): 6 s on 4 vCPUs (AMD EPYC).", "The learned potential PET-OMat, screening and relaxations of candidate slabs, 3 runs (at most 112 atoms): from 53 s (1 face) to 3.3 min (8 faces) on 16 vCPUs, summing to 5.4 min.", "r²SCAN relaxation in a fixed cell (22 atoms, 36 k-points, cell with vacuum, 10 steps): 2.9 min on 4 vCPUs (Intel Xeon 6975P-C).", "r²SCAN relaxation in a fixed cell, 2 runs (44 atoms, 24 k-points, cell with vacuum): 1.8 min (4 steps) and 2.4 min (5 steps) on 16 vCPUs.", "r²SCAN single point, 5 runs: from 93 s (22 atoms, 81 k-points, cell with vacuum) to 15 min (44 atoms, 54 k-points, cell with vacuum) on 4 vCPUs, summing to 32 min.", "r²SCAN single point (22 atoms, 576 k-points): 2.1 min on 16 vCPUs (AMD EPYC).", "r²SCAN relaxation in a fixed cell, 3 runs (cell with vacuum): from 40 s (33 atoms, 25 k-points, 4 steps) to 3.8 min (66 atoms, 15 k-points, 5 steps) on 16 vCPUs (AMD EPYC), summing to 5.4 min.", "r²SCAN single point, 3 runs (cell with vacuum): from 52 s (22 atoms, 81 k-points) to 8.3 min (66 atoms, 32 k-points) on 16 vCPUs, summing to 10 min.", "r²SCAN single point (11 atoms, 1,152 k-points): 2.1 min on 4 vCPUs (AMD EPYC).", "Together these used 9.7 vCPU-hours.", "These runs were for 6 cuts of its faces together."]}}